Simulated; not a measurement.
{"film": "amorphous Ga–Zn oxide (Ga:Zn = 1:2)", "defect": "one H in an oxygen vacancy", "method": "Plane-wave PAW DFT in VASP 6.6.1, with the potentials In_d, Ga_d_GW, Zn, O and H, at 450 eV, in a periodic amorphous cell of about 72 metal atoms, made self-consistent at the one k-point (¼, ¼, ¼). Each run begins with a rough one in PBEsol, which in a charged cell gives a BRMIX warning, as it starts from neutral atoms. Every run is a single point at a structure that r²SCAN relaxed in our DFT code, in a cell that a learned potential had quenched. A defect's structure is a minimum from a search about one site. It needn't be the lowest there, nor its charge the stable one. The cell has one defect for about 100 O, and a uniform background cancels any charge. Its O are matched to the perfect film's by the least movement, which also names any vacant site, and a distance from the defect is from the nearest of that site and its H. r²SCAN and LAK are meta-GGAs, and HSE06 is a screened hybrid. A quadrupole coupling, as NMR sees it, is C_Q = eQV_zz/h, where V_zz is the largest principal value in size of the electric field gradient at the nucleus, with the atoms at rest and no spin. η is that tensor's asymmetry, from 0 to 1, and near 1 the sign of C_Q means little. Q is 2.85783 for ²H, −25.58 for ¹⁷O, 772 for ¹¹⁵In, 107 for ⁷¹Ga and 122 for ⁶⁷Zn, in mb (Pyykkö, Mol. Phys. 116, 1328, 2018), the last good to 8%. The cores are frozen, so their polarisation is left out. The atoms described are any H, any hydroxyl's O, the nearest metal to any H on metal and, where electrons are trapped, the nearby metal or pair of metals whose spheres gain most s electrons in r²SCAN. Beside an H, those must also match the metals that hold the electrons in our DFT code. If that leaves no O or no metal, the most changed one is added, which is that within 4 Å whose 1s level the defect moves most, up or down. In, Ga and Zn count as bonded to O within 2.65, 2.35 and 2.5 Å, and to H within 2.45, 2.2 and 2.25, and H to O within 1.3.", "film's_making": "The film is modelled by 7 cubic, periodic and stoichiometric cells of 156 atoms, with no surface and no hydrogen of their own. A learned potential cooled each from a melt, at 30 K/ps from 1,900 to 700 K, at no pressure. Most compositions were cooled more slowly, but those like this one then tend to crystallise. 1 more of this film's cells was dropped for beginning to crystallise. r²SCAN relaxed the cells to zero pressure, though a cube keeps a shear stress of about 1 GPa, and aged them: it put a vacancy (neutral, and +2) or a proton at each O, or a hydride beside each metal atom, relaxed, undid that and relaxed again, and kept any form that was over 0.04 eV lower with no O–O or metal–metal bond. A wider search can still find lower ones. A sputtered or ALD film isn't made so, and its structure may differ.", "known_errors": "Against PySCF's r²SCAN with all electrons in 11 small molecules, the gradients at In, Ga and Zn were on average 10 to 12% too small with the usual potentials, and 2 to 4% with semicore ones, which free the next s and p shells. With either they were about 4% too small at O, and 3% too large at H. In four cells of amorphous InGaZnO₄, semicore potentials raised In's by 10%, Ga's by 9% and Zn's by 4%. No value here is corrected for that. In five defects' cells with the usual potentials, a cutoff of 600 eV or four k-points moved an element's in r²SCAN by under 1% on average. No larger cell was tried, and no second code has repeated a film.", "lab_check": "Against seven measured couplings of Zn, Ga and O in crystalline oxides and hydroxides, r²SCAN's median miss was 20%, which misses our bar of 15%, LAK's 20% and HSE06's 18%. r²SCAN's were 20 to 26% too small at three Ga, 43% at the one Zn, and up to 17% too large at three O. With semicore potentials, which we tried afterwards, its median miss was 18%. We found none at In or H, or in a film.", "series": "Quadrupole couplings: single H atoms in oxygen vacancies in amorphous Ga–Zn oxide (Ga:Zn = 1:2)", "cell": {"name": "cell 1, site 117", "atoms_with_no_defect": "Ga24 Zn48 O84", "side_Å": 12.56, "film's_density_g/cm³": 5.14}, "charge": "+1", "hydrogen_is": "H on metal", "metals_about_the_vacant_site_in_the_perfect_film": "Ga2Zn", "atoms_within_4_Å_of_the_defect_or_described_below,_by_their_numbers_in_this_cell,_xyz_in_Å": "the vacant site: 0.12 0.36 -0.43; H 155: 0.00 0.00 0.00; Ga 16: -0.70 -1.41 0.34; Zn 55: 0.37 0.30 1.85; O 146: 1.78 -0.43 -1.88; Ga 17: 1.88 1.48 -1.57; O 96: -1.03 -0.11 -2.79; O 99: -0.81 -1.29 2.23; O 85: 1.59 2.77 -0.29; O 74: 0.61 -2.73 0.48; O 88: -0.07 2.05 1.97; O 83: -2.27 -1.79 -0.46; Ga 3: 0.46 -1.12 -2.99; O 94: 1.98 -0.64 2.37; Zn 43: -2.66 -0.37 -1.81; O 89: -2.90 1.33 -1.00; Zn 27: 2.38 -2.06 1.00; O 102: 1.27 2.15 -3.13; Ga 9: 1.30 3.22 1.59; Zn 32: -0.66 1.36 -3.93; O 81: 3.74 1.10 -1.36; Ga 13: 3.61 -0.78 -1.64", "about_this_form": ["The film doesn't go back once this defect is undone, so its changes include a lasting rearrangement."], "nuclei": [{"nucleus": "²H of atom 155", "is": "an H on metal", "neighbours_(and_how_many_O_each_metal_has)": "Ga at 1.61 Å (3 O), Zn at 1.91 Å (3 O); nearest O at 2.62 and 2.70 Å", "C_Q_MHz": {"r²SCAN": 0.056, "LAK": 0.059, "HSE06": 0.057}, "η": {"r²SCAN": 0.51, "LAK": 0.51, "HSE06": 0.54}}, {"nucleus": "¹⁷O of atom 89", "is": "the most changed O within 4 Å", "neighbours_(and_how_many_O_each_metal_has)": "Ga at 1.80 Å (4 O), Zn at 1.90 Å (4 O), Zn at 1.98 Å (4 O)", "from_the_defect_Å": 3.23, "in_the_perfect_film": "Ga at 1.87 Å (4 O), Zn at 1.97 Å (4 O), Zn at 2.00 Å (4 O), Zn at 2.17 Å (4 O)", "moved_from_there_Å": 0.18, "in_the_perfect_film_in_r²SCAN": {"C_Q_MHz": 2.06, "η": 0.7}, "C_Q_MHz": {"r²SCAN": 3.43, "LAK": 3.18, "HSE06": 3.56}, "η": {"r²SCAN": 0.55, "LAK": 0.62, "HSE06": 0.54}}, {"nucleus": "⁷¹Ga of atom 16", "is": "the nearest metal to an H on metal", "neighbours": "O at 1.80, 1.86 and 1.89 Å; H at 1.61 Å; nearest metal Zn at 2.52 Å", "from_the_defect_Å": 1.61, "in_the_perfect_film": "O at 1.81, 1.85, 1.86 and 1.88 Å; nearest metal Zn at 2.65 Å", "moved_from_there_Å": 0.28, "in_the_perfect_film_in_r²SCAN": {"C_Q_MHz": 15.5, "η": 0.72}, "C_Q_MHz": {"r²SCAN": 19.6, "LAK": 19.5, "HSE06": 20.3}, "η": {"r²SCAN": 0.67, "LAK": 0.7, "HSE06": 0.69}}], "other_atoms_within_4_Å": {"columns": "the atom (and its neighbours), its distance from the defect in Å, C_Q in MHz in the perfect film in r²SCAN, the same here in r²SCAN, LAK and HSE06, and η here in r²SCAN", "rows": ["Zn 55 (3 O and 1 H, was 4 O) 1.91 -22.7 -34.2 -34.4 -35.8 0.93", "O 146 (Ga3) 2.34 5.33 5.56 5.23 5.74 0.01", "Ga 17 (4 O, was 5 O) 2.37 -10.7 31.7 31.7 32.7 0.18", "O 96 (GaZn2) 2.66 4.77 5.06 4.69 5.26 0.07", "O 99 (GaZn3) 2.70 -2.32 -1.50 -1.43 -1.62 0.99", "O 85 (Ga3) 2.82 6.02 6.21 5.86 6.40 0.84", "O 74 (Ga2Zn) 2.84 4.88 4.20 3.98 4.29 0.30", "O 88 (GaZn2) 2.84 4.42 4.40 3.95 4.61 0.20", "O 83 (GaZn3) 2.93 -1.76 -3.01 -2.87 -3.12 0.82", "Ga 3 (4 O) 2.97 6.2 7.3 7.3 7.7 0.80", "O 94 (Zn4, was Zn3) 3.15 5.02 1.67 1.58 1.73 0.37", "Zn 43 (4 O) 3.20 15.9 -11.5 -11.5 -11.8 0.74", "Zn 27 (4 O) 3.30 22.7 18.0 18.2 18.3 0.96", "O 102 (GaZn3) 3.43 3.29 3.53 3.37 3.64 0.57", "Ga 9 (5 O, was 4 O) 3.69 -25.3 -18.1 -18.1 -18.8 0.46", "Zn 32 (4 O) 3.72 17.6 32.5 33.0 33.0 0.53", "O 81 (Ga3) 3.80 4.77 4.48 4.10 4.73 0.33", "Ga 13 (4 O) 3.86 16.3 22.0 22.1 22.9 0.07"]}, "run_times": ["r²SCAN ground state, with core levels and field gradients, in VASP, 2 runs (156 atoms): 458 to 707 s each on 16 vCPUs (AMD EPYC).", "LAK ground state, with core levels and field gradients, in VASP (156 atoms): 552 s on 16 vCPUs (Intel Xeon).", "HSE06 ground state, with core levels and field gradients, in VASP (156 atoms): 2,220 s on 16 vCPUs (Intel Xeon)."]}